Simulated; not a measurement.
{"series": "Responses to fields and strains: ZrO2 with n Se on anion sites, in a cell of 32 formula units, stress-free", "what_changes": "the number n", "about": "These values are gathered from the members' own records, and the series may have further members that aren't given here. A pair of members is compared in the methods that have both. The methods disagree on it if two put it in opposite orders, each by more than any stated margin, and it's otherwise too close to tell if one is within that margin. Signs are counted likewise. A percentage is null where the mean size is within the margin. Agreement between methods doesn't show that they're right.", "quantities": [{"quantity": "the polar phase's mean static permittivity", "methods_and_checks": ["DFT, for one domain at 0 K, from structures that the learned potential PET-MAD proposed. Each functional has its own relaxations. Against measurements, the static permittivity of stress-free cells in r²SCAN+rVV10 had errors of −31 to +145% (8 values) in HfO2 and its alloys and −11 to +27% (6 values) in ZrO2 and its alloys."], "members": [{"member": "n = 0 (Zr32O64)", "r²SCAN+rVV10": 25.0, "r²SCAN": 25.8, "PBEsol": 26.4, "LDA": 24.5, "HSE06": 24.8}, {"member": "n = 1 (Zr32O63Se)", "r²SCAN+rVV10": 25.8, "r²SCAN": 26.8, "PBEsol": 27.1, "LDA": 25.2, "HSE06": 25.7}, {"member": "n = 2 (Zr32O62Se2)", "r²SCAN+rVV10": 27.9, "r²SCAN": 28.7, "PBEsol": 29.2, "LDA": 27.7, "HSE06": 27.3}, {"member": "n = 4 (Zr32O60Se4)", "r²SCAN+rVV10": 28.7, "r²SCAN": 30.0, "PBEsol": 29.9, "LDA": 27.4, "HSE06": 29.0}], "agreement": {"margin": 0.3, "all methods": {"on_each_member's_sign": {"agree": 4, "disagree": 0}, "on_each_pair's_order": {"agree": 5, "disagree": 0, "too_close_to_tell": 1}}, "r²SCAN against r²SCAN+rVV10": {"on_each_member's_sign": {"agree": 4, "disagree": 0}, "on_each_pair's_order": {"agree": 6, "disagree": 0}, "mean_difference": 0.975, "mean_absolute_difference_as_percent_of_the_mean_size": 3.6, "mean_absolute_difference_in_changes_between_members_as_percent_of_their_mean_size": 12.9}, "PBEsol against r²SCAN+rVV10": {"on_each_member's_sign": {"agree": 4, "disagree": 0}, "on_each_pair's_order": {"agree": 6, "disagree": 0}, "mean_difference": 1.3, "mean_absolute_difference_as_percent_of_the_mean_size": 4.8, "mean_absolute_difference_in_changes_between_members_as_percent_of_their_mean_size": 4.5}, "LDA against r²SCAN+rVV10": {"on_each_member's_sign": {"agree": 4, "disagree": 0}, "on_each_pair's_order": {"agree": 5, "disagree": 0, "too_close_to_tell": 1}, "mean_difference": -0.65, "mean_absolute_difference_as_percent_of_the_mean_size": 2.4, "mean_absolute_difference_in_changes_between_members_as_percent_of_their_mean_size": 25.8}, "HSE06 against r²SCAN+rVV10": {"on_each_member's_sign": {"agree": 4, "disagree": 0}, "on_each_pair's_order": {"agree": 6, "disagree": 0}, "mean_difference": -0.15, "mean_absolute_difference_as_percent_of_the_mean_size": 1.1, "mean_absolute_difference_in_changes_between_members_as_percent_of_their_mean_size": 21.2}}}, {"quantity": "the polar phase's e33, in C/m²", "methods_and_checks": ["DFT, for one domain at 0 K, from structures that the learned potential PET-MAD proposed. Each functional has its own relaxations. Signs are for an axis along the polarisation, as counted from the fluorite structure. This quantity wasn't checked against measurements in HfO2 or ZrO2."], "members": [{"member": "n = 0 (Zr32O64)", "r²SCAN+rVV10": -1.66, "r²SCAN": -1.48, "PBEsol": -1.56, "LDA": -1.78, "HSE06": -1.41}, {"member": "n = 1 (Zr32O63Se)", "r²SCAN+rVV10": -1.68, "r²SCAN": -1.53, "PBEsol": -1.56, "LDA": -1.77, "HSE06": -1.5}, {"member": "n = 2 (Zr32O62Se2)", "r²SCAN+rVV10": -1.87, "r²SCAN": -1.61, "PBEsol": -1.73, "LDA": -2.2, "HSE06": -1.5}, {"member": "n = 4 (Zr32O60Se4)", "r²SCAN+rVV10": -2.01, "r²SCAN": -1.96, "PBEsol": -2.01, "LDA": -2.15, "HSE06": -2.08}], "agreement": {"margin": 0.015, "all methods": {"on_each_member's_sign": {"agree": 4, "disagree": 0}, "on_each_pair's_order": {"agree": 3, "disagree": 1, "too_close_to_tell": 2}}, "r²SCAN against r²SCAN+rVV10": {"on_each_member's_sign": {"agree": 4, "disagree": 0}, "on_each_pair's_order": {"agree": 6, "disagree": 0}, "mean_difference": 0.16, "mean_absolute_difference_as_percent_of_the_mean_size": 8.9, "mean_absolute_difference_in_changes_between_members_as_percent_of_their_mean_size": 53.2}, "PBEsol against r²SCAN+rVV10": {"on_each_member's_sign": {"agree": 4, "disagree": 0}, "on_each_pair's_order": {"agree": 5, "disagree": 0, "too_close_to_tell": 1}, "mean_difference": 0.09, "mean_absolute_difference_as_percent_of_the_mean_size": 5.0, "mean_absolute_difference_in_changes_between_members_as_percent_of_their_mean_size": 35.5}, "LDA against r²SCAN+rVV10": {"on_each_member's_sign": {"agree": 4, "disagree": 0}, "on_each_pair's_order": {"agree": 4, "disagree": 1, "too_close_to_tell": 1}, "mean_difference": -0.17, "mean_absolute_difference_as_percent_of_the_mean_size": 9.4, "mean_absolute_difference_in_changes_between_members_as_percent_of_their_mean_size": 59.7}, "HSE06 against r²SCAN+rVV10": {"on_each_member's_sign": {"agree": 4, "disagree": 0}, "on_each_pair's_order": {"agree": 5, "disagree": 0, "too_close_to_tell": 1}, "mean_difference": 0.182, "mean_absolute_difference_as_percent_of_the_mean_size": 12.0, "mean_absolute_difference_in_changes_between_members_as_percent_of_their_mean_size": 112.1}}}, {"quantity": "the polar phase's d33 with its plane clamped, in pm/V", "methods_and_checks": ["DFT, for one domain at 0 K, from structures that the learned potential PET-MAD proposed. Each functional has its own relaxations. Signs are for an axis along the polarisation, as counted from the fluorite structure. This quantity wasn't checked against measurements in HfO2 or ZrO2."], "members": [{"member": "n = 0 (Zr32O64)", "r²SCAN+rVV10": -4.43, "r²SCAN": -3.9, "PBEsol": -4.29, "LDA": -4.76, "HSE06": -3.56}, {"member": "n = 1 (Zr32O63Se)", "r²SCAN+rVV10": -4.73, "r²SCAN": -4.28, "PBEsol": -4.53, "LDA": -5.0, "HSE06": -4.03}, {"member": "n = 2 (Zr32O62Se2)", "r²SCAN+rVV10": -6.0, "r²SCAN": -5.05, "PBEsol": -5.8, "LDA": -7.68, "HSE06": -4.43}, {"member": "n = 4 (Zr32O60Se4)", "r²SCAN+rVV10": -7.42, "r²SCAN": -7.49, "PBEsol": -7.87, "LDA": -7.91, "HSE06": -7.93}], "agreement": {"margin": 0.05, "all methods": {"on_each_member's_sign": {"agree": 4, "disagree": 0}, "on_each_pair's_order": {"agree": 6, "disagree": 0}}, "r²SCAN against r²SCAN+rVV10": {"on_each_member's_sign": {"agree": 4, "disagree": 0}, "on_each_pair's_order": {"agree": 6, "disagree": 0}, "mean_difference": 0.465, "mean_absolute_difference_as_percent_of_the_mean_size": 8.9, "mean_absolute_difference_in_changes_between_members_as_percent_of_their_mean_size": 30.7}, "PBEsol against r²SCAN+rVV10": {"on_each_member's_sign": {"agree": 4, "disagree": 0}, "on_each_pair's_order": {"agree": 6, "disagree": 0}, "mean_difference": 0.0225, "mean_absolute_difference_as_percent_of_the_mean_size": 4.4, "mean_absolute_difference_in_changes_between_members_as_percent_of_their_mean_size": 19.6}, "LDA against r²SCAN+rVV10": {"on_each_member's_sign": {"agree": 4, "disagree": 0}, "on_each_pair's_order": {"agree": 6, "disagree": 0}, "mean_difference": -0.692, "mean_absolute_difference_as_percent_of_the_mean_size": 12.3, "mean_absolute_difference_in_changes_between_members_as_percent_of_their_mean_size": 42.9}, "HSE06 against r²SCAN+rVV10": {"on_each_member's_sign": {"agree": 4, "disagree": 0}, "on_each_pair's_order": {"agree": 6, "disagree": 0}, "mean_difference": 0.658, "mean_absolute_difference_as_percent_of_the_mean_size": 16.2, "mean_absolute_difference_in_changes_between_members_as_percent_of_their_mean_size": 62.6}}}, {"quantity": "the tetragonal phase's mean static permittivity", "methods_and_checks": ["DFT, for one domain at 0 K, from structures that the learned potential PET-MAD proposed. Each functional has its own relaxations. Against measurements, the static permittivity of stress-free cells in r²SCAN+rVV10 had errors of −31 to +145% (8 values) in HfO2 and its alloys and −11 to +27% (6 values) in ZrO2 and its alloys."], "members": [{"member": "n = 0 (Zr32O64)", "r²SCAN+rVV10": 48.7, "r²SCAN": 56.8, "PBEsol": 51.5, "LDA": 40.2, "HSE06": 52.3}, {"member": "n = 1 (Zr32O63Se)", "note": "In every method the tetragonal cell has distorted with the cell's own period, and only 72 to 78% of the Hf and Zr that could have eight bonds keep them. That can halve its permittivity. In r²SCAN+rVV10 the tetragonal cell would deform if it were wholly free, so its permittivity is only that of a held cell. The other methods weren't tested for that. The tetragonal phase's ions don't respond linearly to fields of ±1 MV/cm in r²SCAN+rVV10, so its linear values may hold only for much smaller ones.", "PBEsol": 61.9, "LDA": 63.0}, {"member": "n = 2 (Zr32O62Se2)", "note": "In every method the tetragonal cell has distorted with the cell's own period, and only 22 to 53% of the Hf and Zr that could have eight bonds keep them. That can halve its permittivity. In r²SCAN+rVV10 the tetragonal cell would deform if it were wholly free, so its permittivity is only that of a held cell. The other methods weren't tested for that.", "PBEsol": 38.6, "LDA": 46.0, "HSE06": 32.2}, {"member": "n = 4 (Zr32O60Se4)", "note": "In every method the tetragonal cell has distorted with the cell's own period, and only 22 to 31% of the Hf and Zr that could have eight bonds keep them. That can halve its permittivity. In r²SCAN+rVV10 the tetragonal cell would deform if it were wholly free, so its permittivity is only that of a held cell. The other methods weren't tested for that. The tetragonal phase's ions don't respond linearly to fields of ±1 MV/cm in r²SCAN+rVV10, so its linear values may hold only for much smaller ones."}]}, {"quantity": "the monoclinic phase's mean static permittivity", "methods_and_checks": ["DFT, for one domain at 0 K, from structures that the learned potential PET-MAD proposed. Each functional has its own relaxations. Against measurements, the static permittivity of stress-free cells in r²SCAN+rVV10 had errors of −31 to +145% (8 values) in HfO2 and its alloys and −11 to +27% (6 values) in ZrO2 and its alloys."], "members": [{"member": "n = 0 (Zr32O64)", "r²SCAN+rVV10": 19.8, "r²SCAN": 20.1, "PBEsol": 20.6, "LDA": 19.5, "HSE06": 19.2}, {"member": "n = 1 (Zr32O63Se)", "r²SCAN+rVV10": 20.8, "r²SCAN": 21.3, "PBEsol": 21.8, "LDA": 20.5, "HSE06": 20.4}, {"member": "n = 2 (Zr32O62Se2)", "r²SCAN+rVV10": 21.7, "r²SCAN": 22.3, "PBEsol": 22.8, "LDA": 21.3, "HSE06": 21.4}, {"member": "n = 4 (Zr32O60Se4)", "r²SCAN+rVV10": 23.4, "r²SCAN": 24.2, "PBEsol": 24.7, "LDA": 23.0, "HSE06": 23.4}], "agreement": {"margin": 0.2, "all methods": {"on_each_member's_sign": {"agree": 4, "disagree": 0}, "on_each_pair's_order": {"agree": 6, "disagree": 0}}, "r²SCAN against r²SCAN+rVV10": {"on_each_member's_sign": {"agree": 4, "disagree": 0}, "on_each_pair's_order": {"agree": 6, "disagree": 0}, "mean_difference": 0.55, "mean_absolute_difference_as_percent_of_the_mean_size": 2.6, "mean_absolute_difference_in_changes_between_members_as_percent_of_their_mean_size": 13.7}, "PBEsol against r²SCAN+rVV10": {"on_each_member's_sign": {"agree": 4, "disagree": 0}, "on_each_pair's_order": {"agree": 6, "disagree": 0}, "mean_difference": 1.05, "mean_absolute_difference_as_percent_of_the_mean_size": 4.9, "mean_absolute_difference_in_changes_between_members_as_percent_of_their_mean_size": 13.7}, "LDA against r²SCAN+rVV10": {"on_each_member's_sign": {"agree": 4, "disagree": 0}, "on_each_pair's_order": {"agree": 6, "disagree": 0}, "mean_difference": -0.35, "mean_absolute_difference_as_percent_of_the_mean_size": 1.6, "mean_absolute_difference_in_changes_between_members_as_percent_of_their_mean_size": 3.4}, "HSE06 against r²SCAN+rVV10": {"on_each_member's_sign": {"agree": 4, "disagree": 0}, "on_each_pair's_order": {"agree": 6, "disagree": 0}, "mean_difference": -0.325, "mean_absolute_difference_as_percent_of_the_mean_size": 1.5, "mean_absolute_difference_in_changes_between_members_as_percent_of_their_mean_size": 16.2}}}]}